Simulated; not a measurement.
{"formula": "GeSeS", "space_group": "P2_1/c", "property": "point defect", "of": {"defect": "Ge vacancy"}, "method": {"name": "r²SCAN+rVV10 supercell at one k-point, searched from several starting structures in PBEsol, corrected for its size, and set against HSE06's band edges", "program": "VASP 6.6.1, with our DFT code for the band edges and the permittivity, and pydefect 0.10.1 for the correction", "known_error": "This sort of defect wasn't checked systematically, but donors' levels deeper than 0.1 eV were 0.4 eV from measured ones on average, and anion vacancies' 0.6 eV; formation energies were 0.5 eV off for Schottky and Frenkel pairs, nearly all in halides, and a like calculation of neutral oxygen vacancies was 0.8 eV off."}, "notes": ["Charges from +2 to −4 were calculated, in a supercell of 48 atoms whose images lie 11.5 Å apart. There, at one mean-value k-point, away from Γ, VASP relaxed 55 defect structures with PBEsol, and then, with r²SCAN+rVV10, the best at each charge that the defect held. A relaxation stops, often at its first step in the second functional, once it is predicted to gain under 4 meV more in the first or 8 meV in the second, and that gain is counted. One that runs out of steps may have up to 50 meV left. The size correction (after Kumagai and Oba) uses a static permittivity of 5.7 to 8.2 by axis.", "At a charge of −2 or above, the vacancy's holes can bond the anions around it in many ways. So further starting structures brought those anions together, or moved one towards the empty site. The most promising new structures, if any, were also relaxed in r²SCAN+rVV10, and count where it finds them clearly lower. A still lower one isn't ruled out.", "The remaining notes are on the crystal's structure and ground state.", "The gap in r²SCAN+rVV10 is typically 20 to 30% too narrow, by our tests."], "caution": "Some of these results are doubtful; see the notes after them.", "values": {"host_band_gap_eV": 2.61, "stable_charges": [2, 0, -1, -2], "further_charges_may_be_stable": true, "transition_levels": [{"charges": "+2/0", "above_valence_band_eV": 0.98, "below_conduction_band_eV": 1.63}, {"charges": "0/-1", "above_valence_band_eV": 1.64, "below_conduction_band_eV": 0.98}, {"charges": "-1/-2", "above_valence_band_eV": 1.8, "below_conduction_band_eV": 0.81}], "formation_energy_with_fermi_level_at_valence_band_top_eV": {"+2": 0.13, "+1": 1.2, "0": 2.09, "-1": 3.73, "-2": 5.53, "-4": 11.57}, "formation_energy_with_fermi_level_in_mid_gap_eV": 2.09, "growth_for_these_energies": {"favours_the_defect": "most", "chemical_potentials_from_elements_at_0_K_eV": {"Ge": -0.9}, "in_equilibrium_with": ["the phases into which the crystal would decompose, in its place", "elemental Se", "solid GeSe₂ from the Materials Project"]}, "opposite_growth": {"chemical_potentials_from_elements_at_0_K_eV": {"Ge": -0.07}, "in_equilibrium_with": ["the phases into which the crystal would decompose, in its place", "solid GeSe₂ from the Materials Project", "solid GeSe from Alexandria"], "adds_to_formation_energy_eV": 0.84}, "unpaired_electrons": {"+2": 0, "0": 0, "-1": 1, "-2": 0}}, "structure": {"cell": {"a": 6.207, "b": 8.434, "c": 5.989, "beta": 99.86}, "sites": [["Ge", "4e", 0.1269, 0.1388, 0.1275], ["Se", "4e", 0.2529, 0.6076, 0.5073], ["S", "4e", 0.2533, 0.1385, 0.4985]], "relaxed_in": "r²SCAN+rVV10", "starting_structure": "a calculated one, made by putting other elements into a structure from the Materials Project or the Crystallography Open Database and relaxing it with the learned potential PET-OMat"}, "ground_state": {"method": "r²SCAN+rVV10", "program": "our DFT code", "energy_above_hull_meV_per_atom": 7, "magnetic_order": "none"}, "notes_on_the_results": {"notes": ["Aligned by the mean electrostatic potential, HSE06's valence-band top lies 0.32 eV below r²SCAN+rVV10's, and its conduction-band bottom 0.32 eV above r²SCAN+rVV10's, whose gap is 1.97 eV with the supercell's settings. Unless it is said below, a deep level stays put while those edges move, so its depth changes by that edge's shift.", "The level (+2/0) takes more than one electron at once, but there the charge +1 lies 0.08 eV higher, so near that a negative U isn't shown.", "At a charge of −2, one S atom nearby moves 1.2 Å towards the site, and then has 1 Se at 2.19 Å and 1 Ge at 2.27 Å. At a charge of −1, with one unpaired electron and 87% of the atoms' spin on two Se, one S atom nearby moves 1.1 Å towards the site, and then has 1 Se at 2.19 Å and 1 Ge at 2.27 Å. At a charge of 0, one Se atom nearby moves 2.1 Å, into the empty site, and then has 2 S at 2.24 to 2.29 Å and 1 Se at 2.32 Å. At a charge of +2, one Se atom nearby moves 1.4 Å away from the site, and then has 1 Se at 2.36 Å and 1 Ge at 2.42 Å, while one other Se atom moves 1.0 Å towards the site, and 6 atoms have between them formed 2 S–Se bonds of 2.18 to 2.21 Å and 1 Se–Se bond of 2.36 Å.", "These energies put the crystal 7 meV per atom above its competing phases of other formulas, which is within the functional's error, so it is taken as level with them, which narrows the chemical potentials' range or fixes them.", "At a charge of +2 the defect can capture an electron from the conduction-band bottom, which frees 1.55 eV. Its luminescence isn't settled, since with the atoms held the charge of +1 didn't stay on the defect, so these numbers are only for information. The atoms then move, by 6.4 amu^½ Å in mass-weighted distance, and give 0.78 eV to phonons, so the emission peaks at 0.77 eV. By the forces that set off that motion, the phonons' mean energy is 12 meV, and so the Huang–Rhys factor is 66. That makes the band 0.23 eV wide at half its height in the cold, and 0.48 eV at 300 K. The two states' parabolas cross 0.19 eV up, which is the classical barrier to capture without light. Any error in HSE06's gap passes into these energies. This capture is at the level (+2/+1), 1.06 eV above the valence-band top and 1.55 eV below the conduction-band bottom. That isn't among the levels above, since the state at a charge of +1 misses being stable by 0.08 eV where it comes nearest. In that state, with one unpaired electron and 89% of the atoms' spin on two Se, one S atom nearby moves 1.3 Å towards the site, and then has 1 Se at 2.19 Å and 1 Ge at 2.27 Å, and 4 atoms have between them formed 2 S–Se bonds of 2.19 to 2.22 Å.", "These numbers aren't settled, and are only for information. With the Fermi level at the valence-band top, the formation energy came out at 8.67 eV at a charge of −3.", "The size correction reaches 3.6 eV, so the energy at a charge of −4 is less sure. The charge −1 is stable by only 0.08 eV, which is within this method's error, so it may not be stable at all. At a charge of 0 it has in effect become Se on Ge's site beside a vacancy of Se. No barrier to that change was calculated, so a plain vacancy may persist, with other levels. Only the nearest neighbours are listed, so longer bonds may be left out. HSE06 often makes so wide a gap too narrow, by a few tenths of an eV or, in the widest, by over 2 eV, so levels may lie further from one edge or both than is given, and one just inside the true gap may be missed. The edges' error also passes into the formation energies of charged states, and of those with a shallow or localised carrier."]}, "run_times": {"this_property": ["Our DFT code, r²SCAN single point, 2 runs (12 atoms): 9 s (36 k-points) and 17 s (126 k-points) on 4 vCPUs (AMD EPYC).", "Our DFT code, r²SCAN single point with band energies, 2 runs (12 atoms, 36 k-points): 8 s (bands at 56 k-points) and 12 s (bands at 95 k-points) on 16 vCPUs (AMD EPYC).", "Our DFT code, r²SCAN single point with band energies, 3 runs (12 atoms): from 13 s (36 k-points, bands at 30 k-points) to 17 s (60 k-points, bands at 4 k-points) on 4 vCPUs (AMD EPYC), summing to 46 s.", "Our DFT code, HSE06 single point with band energies (12 atoms, 45 k-points, bands at 6 k-points): 2.6 min on 16 vCPUs (AMD EPYC).", "Our DFT code, r²SCAN DFPT Γ-point phonons, permittivity and Born charges with their ground state (12 atoms, 60 k-points, further k-points of its own for the field's response): 53 s on 16 vCPUs (AMD EPYC).", "pydefect, finite-size charge corrections, 54 runs: 2 to 3 s each on 4 vCPUs (AMD EPYC), summing to 1.9 min.", "Its runs, timed or not, include those on the perfect crystal, and any on an element, but not those behind its hull of competing phases."]}}